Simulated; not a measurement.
{"material": "amorphous Si₄₃N₃₁H₂₆ at 2.597 g/cm³", "family": "covalent amorphous films", "design": {"base": "Si", "second": "N", "second_percent": 31, "third": "H", "third_percent": 26, "fourth": null, "fourth_percent": 0, "packing": 102}, "nominal_atomic_percent": {"H": 26.0, "N": 31.0, "Si": 43.0}, "method": "One cell of this glass, which learned potentials quenched from the melt and DFT then relaxed. One cell's values scatter about the glass's. Springs hindered gas molecules from forming while it was hot, and where there is Si they also hinder any O from bonding to C or H. The density is an input. So fast a quench leaves far more dangling bonds than a real film has, and the composition may really crystallise or unmix. VASP then calculated the cells in r²SCAN+rVV10 at one k-point, without spin. A cell counts as relaxed if no force is over 0.15 eV/Å. A learned potential proposes how the ions follow a strain or a field, and directions in which it slides are pinned. That can leave one cell's modulus a fifth too high. The moduli are Voigt's averages, an upper bound. Neighbours are counted within 0.4 Å of the sum of their covalent radii but not across four-membered rings, and their means are over the atoms other than hydrogen. The mean bond length averages each kind of bond's median, and leaves out bonds to hydrogen. The formation energy is from the elements' crystals and molecules, whose runs had their own cutoff and k-meshes, with no correction. The electrons' responses are plain r²SCAN's. The spectrum is of independent electrons on a finer mesh, with the empty bands raised by HSE06's shift. The index is at 633 nm, from ε∞ in a finite field, with that spectrum's dispersion. A defect's absorption can pull a cell's index below √ε∞.", "check_against_measurements": {"summary": "Against measurements on deposited films, at their measured densities, this method's mean error, and its root-mean-square error in a change, were: Young's modulus 15% high and 31% (9 cases, and 4 with no value); index 31% high and 76% (10 cases, and 7 with no value); dielectric constant κ 4% low and 23% (13 cases, and 1 with no value). Over amorphous materials of all sorts, they were 1% high and 2% for 50 bond lengths, and 1% high and 13% for 53 coordination numbers. The index did no better than predicting no change. No formation energy or thermal conductivity was compared.", "properties": {"Young's modulus": {"bar": "missed, with an error in a change of 31%, against a bar of 22% and 143% for predicting no change", "least_change_taken_as_resolved": "37%"}, "dielectric constant κ": {"bar": "missed, with an error in a change of 23%, against a bar of 15% and 40% for predicting no change", "least_change_taken_as_resolved": "27%"}, "mean bond length": {"bar": "missed, with an error in a change of 2.7% among films, against a bar of 2% and 22% for predicting no change", "least_change_taken_as_resolved": "4%"}, "mean coordination number": {"bar": "missed, with an error in a change of 13% (15% among films), against a bar of 10% and 69% for predicting no change", "least_change_taken_as_resolved": "17%"}}, "failed": {"refractive index": "an error in a change of 76%, against a bar of 3.5% and 18% for predicting no change"}}, "atoms_in_the_cell": {"H": 32, "N": 38, "Si": 53}, "density_g_per_cm3": 2.597, "youngs_modulus_gpa": 143.236, "mean_coordination": 3.604, "mean_bond_length_angstrom": 1.896, "formation_energy_ev_per_atom": -0.44, "pressure_gpa": 3.917, "bulk_modulus_gpa": 108.583, "shear_modulus_gpa": 55.945, "failures": [], "structure_from_the_learned_potential": {"cubic_cell_side_angstrom": 10.949, "positions_angstrom": {"H": [[1.534, 7.756, 5.912], [6.619, 1.128, 10.683], [10.544, 8.428, 6.869], [10.745, 6.382, 5.717], [10.09, 1.77, 8.943], [5.648, 5.935, 5.959], [0.18, 4.913, 10.303], [4.648, 6.93, 8.506], [0.466, 6.391, 3.179], [3.831, 7.261, 6.243], [3.079, 3.319, 9.727], [8.383, 1.833, 7.013], [10.042, 0.586, 5.457], [9.617, 5.398, 3.697], [2.389, 4.653, 4.843], [6.908, 6.923, 8.425], [2.733, 9.445, 5.632], [8.291, 0.385, 8.98], [5.387, 8.572, 6.851], [4.523, 1.722, 10.451], [4.662, 10.789, 5.955], [4.626, 0.368, 1.291], [1.667, 8.635, 2.938], [8.699, 3.402, 2.9], [8.448, 1.686, 4.348], [0.515, 9.871, 5.19], [10.117, 1.704, 1.873], [8.737, 9.584, 2.665], [0.753, 5.233, 8.655], [6.312, 0.939, 6.069], [0.021, 9.6, 2.988], [0.933, 3.126, 9.275]], "N": [[7.122, 7.4, 3.689], [2.398, 7.983, 3.196], [4.541, 5.216, 10.808], [7.042, 5.791, 1.123], [4.235, 2.532, 5.676], [6.717, 3.54, 6.407], [10.661, 5.765, 6.515], [8.208, 5.536, 5.598], [2.555, 5.421, 1.996], [4.82, 8.947, 4.142], [6.159, 4.79, 3.673], [10.219, 3.09, 6.011], [6.271, 2.092, 3.928], [7.684, 8.246, 6.269], [4.79, 6.899, 2.175], [3.952, 2.927, 2.919], [1.794, 0.719, 10.015], [0.766, 5.306, 0.077], [9.732, 7.934, 4.487], [3.596, 1.315, 8.05], [8.447, 8.974, 8.894], [2.758, 7.397, 0.214], [7.3, 10.323, 4.455], [9.337, 4.628, 8.292], [3.173, 0.396, 3.921], [0.31, 3.779, 2.476], [6.273, 1.711, 8.348], [6.18, 3.232, 1.24], [6.462, 9.53, 2.006], [1.657, 2.57, 4.717], [2.097, 3.63, 7.164], [2.462, 5.659, 4.752], [0.938, 1.146, 7.239], [6.888, 4.245, 9.578], [4.654, 3.96, 8.09], [8.694, 2.666, 10.804], [2.178, 3.009, 0.653], [7.733, 0.906, 1.925]], "Si": [[10.22, 9.207, 5.638], [3.997, 8.332, 2.754], [10.059, 9.605, 9.125], [9.898, 8.555, 2.885], [2.474, 6.641, 6.155], [9.981, 6.332, 8.028], [2.026, 5.231, 7.922], [4.565, 8.334, 8.05], [4.903, 0.997, 9.156], [1.144, 2.254, 10.434], [7.339, 0.854, 3.562], [0.571, 7.847, 8.86], [5.906, 2.241, 5.6], [9.445, 4.565, 6.498], [2.401, 9.094, 8.207], [6.253, 3.441, 8.157], [10.059, 1.7, 0.372], [5.331, 9.677, 9.826], [0.976, 2.668, 6.326], [2.044, 0.497, 2.527], [4.916, 9.825, 1.23], [8.053, 9.974, 6.044], [7.638, 0.746, 7.702], [3.0, 8.958, 10.462], [0.601, 2.257, 3.302], [1.926, 6.333, 3.307], [3.685, 4.609, 9.396], [8.246, 7.178, 5.001], [7.287, 2.03, 0.673], [7.916, 10.21, 1.262], [10.351, 0.682, 7.963], [9.671, 4.483, 2.549], [3.273, 2.101, 4.33], [2.137, 0.475, 8.316], [6.321, 6.236, 2.66], [9.887, 1.893, 4.799], [1.556, 10.506, 0.388], [8.08, 7.643, 7.861], [3.718, 6.206, 1.012], [7.557, 8.819, 10.391], [8.614, 4.2, 9.827], [1.039, 7.022, 10.926], [8.791, 5.69, 0.743], [3.62, 2.857, 7.256], [5.639, 3.329, 2.895], [1.427, 4.368, 1.329], [3.834, 10.124, 4.95], [3.298, 2.105, 1.541], [9.89, 7.758, 0.76], [6.139, 4.652, 0.163], [6.592, 4.963, 5.394], [10.192, 10.263, 0.353], [6.452, 9.033, 3.645]]}}, "structure_relaxed_by_dft": {"cubic_cell_side_angstrom": 10.949, "positions_angstrom": {"H": [[1.545, 7.695, 6.004], [6.665, 1.149, 10.652], [10.633, 8.391, 6.87], [10.78, 6.314, 5.668], [10.193, 1.639, 9.222], [5.651, 5.995, 5.954], [0.494, 4.779, 10.191], [4.606, 6.92, 8.598], [0.461, 6.434, 3.231], [3.86, 7.194, 6.284], [3.16, 3.143, 9.811], [7.898, 1.571, 6.155], [9.887, 0.51, 5.403], [9.639, 5.539, 3.693], [2.395, 4.636, 4.844], [6.892, 6.851, 8.406], [2.61, 9.291, 5.459], [8.02, 0.278, 8.999], [5.397, 8.43, 6.834], [4.881, 1.924, 10.069], [4.477, 10.618, 6.111], [4.372, 1.88, 0.597], [1.703, 8.696, 3.169], [8.673, 3.486, 3.078], [8.547, 1.862, 4.068], [0.507, 9.865, 5.183], [10.118, 1.713, 1.942], [8.735, 9.609, 2.713], [0.761, 5.208, 8.651], [5.987, 0.666, 5.946], [10.935, 9.645, 2.97], [0.916, 3.118, 9.328]], "N": [[7.13, 7.414, 3.676], [2.421, 7.983, 3.128], [4.526, 5.123, 10.862], [7.043, 5.824, 1.108], [4.321, 2.56, 5.702], [6.735, 3.609, 6.416], [10.671, 5.729, 6.49], [8.215, 5.533, 5.573], [2.518, 5.4, 2.045], [4.815, 8.979, 4.106], [6.164, 4.818, 3.673], [10.186, 3.064, 5.995], [6.352, 2.105, 4.008], [7.694, 8.222, 6.262], [4.774, 6.893, 2.152], [3.998, 2.913, 2.968], [1.804, 0.718, 10.055], [0.617, 5.271, 0.123], [9.742, 7.944, 4.487], [3.604, 1.274, 7.993], [8.391, 8.911, 8.89], [2.705, 7.28, 0.177], [7.387, 10.317, 4.438], [9.373, 4.655, 8.317], [3.171, 0.41, 3.984], [0.265, 3.793, 2.576], [6.389, 1.729, 8.059], [6.278, 3.248, 1.308], [6.442, 9.549, 2.018], [1.693, 2.578, 4.768], [2.102, 3.598, 7.198], [2.455, 5.65, 4.788], [0.854, 1.151, 7.303], [6.906, 4.19, 9.603], [4.655, 3.928, 8.127], [8.749, 2.667, 10.844], [2.103, 3.042, 0.717], [7.748, 0.885, 1.928]], "Si": [[10.238, 9.172, 5.669], [4.02, 8.375, 2.672], [9.987, 9.652, 9.087], [9.896, 8.571, 2.896], [2.509, 6.597, 6.212], [10.023, 6.345, 7.984], [2.06, 5.162, 7.986], [4.611, 8.316, 8.082], [5.049, 0.997, 8.949], [1.136, 2.246, 10.494], [7.344, 0.854, 3.565], [0.549, 7.913, 8.877], [6.023, 2.114, 5.749], [9.42, 4.544, 6.49], [2.448, 9.083, 8.304], [6.279, 3.476, 8.124], [10.076, 1.666, 0.445], [5.323, 9.731, 9.834], [0.967, 2.645, 6.35], [2.09, 0.549, 2.546], [4.893, 10.128, 1.31], [8.062, 9.944, 6.061], [7.87, 0.789, 7.566], [3.097, 8.881, 10.582], [0.624, 2.251, 3.376], [1.93, 6.347, 3.343], [3.688, 4.461, 9.474], [8.252, 7.173, 4.986], [7.312, 2.03, 0.678], [7.935, 10.169, 1.328], [10.196, 0.796, 7.995], [9.643, 4.521, 2.634], [3.337, 2.116, 4.387], [2.131, 0.467, 8.34], [6.309, 6.254, 2.654], [9.849, 1.845, 4.803], [1.601, 10.471, 0.423], [8.059, 7.586, 7.842], [3.686, 6.148, 1.037], [7.532, 8.904, 10.392], [8.641, 4.189, 9.855], [0.976, 6.975, 10.915], [8.791, 5.657, 0.766], [3.645, 2.838, 7.239], [5.684, 3.312, 2.956], [1.354, 4.374, 1.392], [3.756, 10.062, 4.967], [3.33, 2.174, 1.547], [9.848, 7.74, 0.808], [6.155, 4.621, 0.194], [6.576, 4.992, 5.388], [10.189, 10.236, 0.344], [6.457, 9.047, 3.652]]}}, "run_times": ["melt and quenches on learned NEPs in LAMMPS, and an anneal on PET-MAD-S 1.6, 6 runs (122 to 123 atoms): 3,406 to 6,017 s each on 4 vCPUs (AMD EPYC, Intel Xeon).", "r²SCAN+rVV10 relaxation in VASP, 6 runs (122 to 123 atoms): 506 to 2,365 s each on 16 vCPUs (AMD EPYC, Intel Xeon).", "r²SCAN response to a field in VASP, 4 runs (122 to 123 atoms): 752 to 1,958 s each on 16 vCPUs (AMD EPYC, Intel Xeon).", "r²SCAN+rVV10 force constants in VASP, 4 runs (122 to 123 atoms): 385 to 659 s each on 16 vCPUs (AMD EPYC, Intel Xeon).", "r²SCAN+rVV10 elastic constants in VASP, 6 runs (122 to 123 atoms): 673 to 1,348 s each on 16 vCPUs (AMD EPYC, Intel Xeon).", "HSE06 levels in VASP, 4 runs (122 to 123 atoms): 113 to 219 s each on 16 vCPUs (AMD EPYC, Intel Xeon).", "r²SCAN optical spectrum in VASP, 4 runs (122 to 123 atoms): 390 to 584 s each on 16 vCPUs (AMD EPYC, Intel Xeon)."]}